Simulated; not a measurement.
{"formula": "Pd4CuAg", "space_group": "P4/mmm", "property": "orbital make-up of the electronic states", "method": {"name": "r²SCAN, with Löwdin's projections of the states", "program": "our DFT code", "known_error": "In our tests on 61 crystals, our DFT code and VASP agreed within 0.05 eV on a centre and 1 point on a share nine times in ten, but another choice of orbitals often changes a share by 10 to 60% of itself, and typically moves a centre by 0.1 eV, or by 0.3 for an early metal's d and 0.7 for a metal's p."}, "notes": ["Our DFT code projects the states on free atoms' orbitals, made orthogonal by Löwdin's method, and our own script averages over energy, so counts and shares are approximate.", "A shell's centre is the mean energy of the middle 80% of its filled states, over all its element's atoms, and its marks are the means around their 10% and 90% points. Its count includes its share of the bonds, so a formally empty shell has one too.", "Energies are from the Fermi level, and states are counted down to −12 eV. A shell may have gaps between its marks, so its centre is a mean and needn't be a level. Weight in a distant band can pull a mark far out, and the centre too.", "Densities of states are of both spins, and are converged to about 5%, except beside narrow peaks and in dips. Those at the Fermi level are averaged over about 0.1 eV, so beside a steep edge they take in its tail.", "The rest of the states lies in shells that aren't named, such as most elements' outer s, or in no orbital, as between the atoms. Most metals' empty p shells aren't projected on, so their neighbours' counts and shares take in part of that weight."], "structure": {"cell": {"a": 2.766, "c": 11.545}, "sites": [["Pd", "2g", 0, 0, 0.3208], ["Pd", "2h", 0.5, 0.5, 0.1492], ["Cu", "1a", 0, 0, 0], ["Ag", "1d", 0.5, 0.5, 0.5]], "relaxed_in": "r²SCAN", "starting_structure": "a calculated one from the Alexandria database"}, "values": {"filled_shells": {"Pd 4d": {"electrons_per_atom": 9.4, "centre_eV": -2.3, "lower_mark_eV": -4.4, "upper_mark_eV": -0.4}, "Cu 3d": {"electrons_per_atom": 9.8, "centre_eV": -2.03, "lower_mark_eV": -3.8, "upper_mark_eV": -0.7}, "Ag 4d": {"electrons_per_atom": 9.8, "centre_eV": -4.25, "lower_mark_eV": -5.5, "upper_mark_eV": -2.2}}, "states_at_the_fermi_level_per_eV_per_atom": 0.89, "mean_states_per_eV_per_atom_in_ranges_from_the_fermi_level": {"−1.5 to 0 eV": 1.9, "−0.3 to 0 eV": 1.62, "0 to 0.3 eV": 0.52, "0 to 1.5 eV": 0.32}, "shares_at_the_fermi_level_percent": {"Pd 4d": 79, "Cu 3d": 11, "Ag 4d": 2, "the rest": 9}, "states_at_the_fermi_level_per_eV_per_atom_of_its_element": {"Pd 4d": 1.05, "Cu 3d": 0.57, "Ag 4d": 0.086}}, "ground_state": {"method": "r²SCAN", "program": "our DFT code", "energy_above_hull_meV_per_atom": 7, "magnetic_order": "none"}, "notes_on_the_results": {"notes": ["Within 1.5 eV of the Fermi level the density of states, per eV and atom and averaged over about 0.1 eV, is highest (2.27) at the lower end of that range. Within 1.5 eV of the Fermi level it is lowest (0.24) at the upper end of that range."]}, "run_times": {"this_property": ["Our DFT code, r²SCAN single point with density of states (6 atoms, 507 k-points, 3,456-point k-mesh for the density of states): 32 s on 4 vCPUs (AMD EPYC)."]}}